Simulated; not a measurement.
{"defect": "a dangling bond on Si, backed by two Si and one Ge", "passivant": "NH₂", "place": "0.5 Å into the Si₀.₇₅Ge₀.₂₅ from interface 1, the upper (001) face of Si₀.₇₅Ge₀.₂₅ under SiO₂", "stack": "HfO₂/SiO₂ on Si₀.₇₅Ge₀.₂₅(001)", "series": ["one dangling bond's passivants (at H104, a dangling bond on Si, backed by two Si and one Ge) in a stack of HfO₂/SiO₂ on Si₀.₇₅Ge₀.₂₅(001), by the passivant", "NH₂ on the dangling bonds in a stack of HfO₂/SiO₂ on Si₀.₇₅Ge₀.₂₅(001)"], "model": "The clean cell has 289 atoms and is 10.9 × 10.9 Å in the plane. It repeats 16 Å of Si₀.₇₅Ge₀.₂₅, 6 Å of amorphous SiO₂, 10 Å of amorphous HfO₂ and 6 Å of amorphous SiO₂, with no vacuum. The cell is a periodic stack of 16 Å of Si₀.₇₅Ge₀.₂₅(001), at Si's r²SCAN lattice in the plane, and 10 Å of amorphous HfO₂, of about 9.5 g/cm³, with 6 Å of amorphous SiO₂ between them on each side. The alloy is ordered, and its outermost plane on each face is all Si. The channel's two faces have 24 Si–O and 4 Si–H bonds, and 2 Si–Si between their own atoms. The film has just enough oxygen to close every shell. The learned potentials NEP89 and PET-MAD melted the film and cooled it over about 160 ps, with restraints that kept the faces' chosen bonds, the layers and a small dipole, and kept it from crystallising. It was chosen from several such quenches for a clean gap and a weak field in the channel, in r²SCAN, as HfO₂/SiO₂ on Si(001), whose elements were then changed. r²SCAN made and undid 12 defects in it, to let it settle, and relaxed its atoms and its period. A real interface has many local structures, and this is only one model.", "method": "Plane-wave PAW DFT in our DFT code, with waves that fade out about a cutoff of 510 eV and end at 561, the one k-point (¼, ¼, ¼) and 0.01 eV of Gaussian smearing. The meta-GGA r²SCAN and the screened hybrid HSE06 each relaxed all the atoms, at a fixed lattice. The learned potential PET-MAD, which knows no charge, relaxed 11 starts of the bare defect and 62 with the passivant, and proposed their forms. Rough neutral single points, and then the relaxed states' orbitals, suggested which charges could be stable with the Fermi level between about -1.6 and 2.5 eV on HSE06's scale below. No charge past ±4 was tried, nor past ±2 in a cell that differs from the clean one only by an O atom or an added H. r²SCAN relaxed the likeliest forms, and any that were built by rule, with the charge +1, 0 or −1 when bare and 0 with the passivant. In each charge that the passivated one held, it also relaxed any new form among the lowest two that another learned potential found from those forms and 32 or more distortions. For the passivated defect that search had two rounds, whose starts and forms are counted together, repeats included. The second had more and other distortions, and handed up to twice as many forms to r²SCAN. HSE06 relaxed the lowest of them, and further starts. Each charge's lowest state was then solved again with a free spin and a search for lower electronic states. A charge counts only if it stays at the defect, and its periodic images are removed by this study's own solution of Komsa and Pasquarello's model for layered dielectrics. The single points are only of the charges that HSE06 holds. So small a cell can't show a shallow level. A layer's band edges are calculated apart, in the same functional on a k-mesh, and lined up by the potential at its inner atoms. They are the bulk material's, and lack a thin layer's confinement, though a monolayer's are those of the lone sheet. A crystal's have r²SCAN's shift from spin–orbit coupling, which nothing else has, and a glass's lie in the tails of its bands. No energy has vibrations or temperature.", "known_errors": "Against 10 measured activation energies of H₂'s reaction with dangling bonds and of the H's loss, with zero-point terms, HSE06 was 0.35 eV off on average (16% of their size). That missed our marks, but beat predicting no change between like cases. The others' mean misses were: HISS 0.36 eV (17%), r²SCAN 0.39 eV (18%). At the Si and Ge of a channel, its barriers counted from H₂ in the gas were on average 0.33 eV too low (21%), and its energies to free an H atom 0.48 eV too high (18%). Some of the measured barriers count from H₂ dissolved in the oxide, which could move that first error by 0.1 eV (6%) either way. Those are all in Si, SiGe, SiC or SiO₂, and no other material's, passivant's or step's energy was checked. r²SCAN's anharmonic X–H stretches were on average 2.6% from 12 measured ones, some of them on free surfaces. That failed our check, as it did no better between like cases than predicting no change. Against 10 measured levels of dangling bonds at Si and SiC under SiO₂, HSE06 was 0.58 eV off on average (28% of the gap). That failed our check, as it did no better between like cases than predicting no change. On Si its +1/0 levels were on average 0.31 eV too low (28%), and its 0/−1 levels 0.13 eV too high (12%). On SiC those of a C adatom over a second-layer C, which may not be the measured centre, were 2.01 eV too high (62%). Against 46 measured levels of main-group defects in bulk crystals, placed in the middle of such stacks' channels, HSE06 gave a value for 43, and was 0.13 eV off on average (7% of the gap). That missed our marks, but beat predicting no change between like cases. Against 24 measured levels of transition metals placed likewise, HSE06 was 0.18 eV off on average (13% of the gap). That passed our check. Against 9 measured levels in insulators, which are less surely assigned, HSE06 gave a value for 7, and was 0.54 eV off on average (8% of the insulator's calculated gap), mostly too low. That missed our marks, but beat predicting no change between like cases. Against 36 measured valence offsets at insulators, HSE06 was 0.73 eV off on average (36% of their size), mostly too low. That missed our marks, but beat predicting no change between like cases. HSE06's isotropic hyperfine couplings were a median of 22% from 9 measured ones. That missed our marks, but beat predicting no change between like cases. This stack's HSE06 barrier for holes from amorphous HfO₂ into amorphous SiO₂, as a mean over its interfaces, is 0.54 eV (53%) under the median of 2 laboratories' measurements. A 4×4 k-mesh moved r²SCAN's formation energies of seven defects by up to 0.03 eV (about 1%) in a stack on Si that is 12 Å wide, and a Si vacancy's by 0.18 eV (about 5%) in one of 11 Å. The search for forms had one round unless the method says two, and it can miss a lower one, above all in a glass. After one round, a harder search put some charge over 0.1 eV lower in r²SCAN in 18 of 70 random defects, by 0.55 eV on average (19% of those formation energies) and up to 1.3. After two, a third round did so in 8 of 50 others, by 0.47 eV on average (23% of those formation energies) and up to 1.0. A state with fewer than two unpaired electrons had our DFT code's light search for lower electronic states, and its standard one lowered none of 180 such states. In 139 defects, VASP's r²SCAN levels on the same structures differed by 0.02 eV on average (0.8% of the first layer's HSE06 gap). In 73 cases drawn at random, a wider search from another seed found a passivated form over 0.1 eV lower in r²SCAN for 21, by up to 3.44 eV (74% of its binding energy). In 69 cases, VASP's r²SCAN binding energy on the same structures differed by 0.03 eV on average (0.5%).", "notes": ["The stack was built round an H atom at this site, so a larger passivant may have less room than one that was there as the insulator grew.", "In each charge the search preferred forms in which the passivant stays as a cap on that atom. One with other bonds can be lower.", "Bare: At a level outside the gap of Si₀.₇₅Ge₀.₂₅, one of the two charges would in time give its carrier to those bands. It stays at the defect here, since this thin cell's gap is wider or its own atoms hold it.", "With the passivant: No other charge was run, as no form had an orbital at the defect that could take one in that range. This cell can't show a shallow level.", "With the passivant: The defect may have further levels in its own layer's wider gap, since a charge whose orbital lies in the bands of Si₀.₇₅Ge₀.₂₅ can't be kept on it here.", "With the passivant: In charge 0 it lies 1.1 Å into the amorphous SiO₂ from interface 1, the upper (001) face of Si₀.₇₅Ge₀.₂₅ under SiO₂."], "conventions": "Edges, levels and orbitals count from each functional's own valence edge of Si₀.₇₅Ge₀.₂₅, where that layer comes nearest to the bare defect. A built-in field makes that edge vary with depth, which moves any energy that changes the charge. A binding energy is what it takes to remove the passivant, and a reaction energy is negative where passivation gives energy off. An energy at an edge or at mid-gap has the Fermi level there in Si₀.₇₅Ge₀.₂₅, and each defect in its lowest held charge. Atoms keep their numbers in the clean stack, added ones follow those, and z runs across the layers. Each near atom is at its periodic image nearest the defect, so a bond may cross the cell's edge. An IAO charge is an atom's charge in our DFT code's intrinsic atomic orbitals.", "band_edges_eV": {"HSE06": {"Si₀.₇₅Ge₀.₂₅": {"valence": 0.0, "conduction": 0.91}, "amorphous SiO₂": {"valence": -4.22, "conduction": 3.26}, "amorphous HfO₂": {"valence": -3.46, "conduction": 2.1}}, "HISS": {"Si₀.₇₅Ge₀.₂₅": {"valence": 0.0, "conduction": 1.17}, "amorphous SiO₂": {"valence": -4.73, "conduction": 3.81}, "amorphous HfO₂": {"valence": -3.91, "conduction": 2.45}}, "TASK": {"Si₀.₇₅Ge₀.₂₅": {"valence": 0.0, "conduction": 0.84}, "amorphous SiO₂": {"valence": -3.99, "conduction": 4.51}, "amorphous HfO₂": {"valence": -3.18, "conduction": 2.13}}, "r²SCAN": {"Si₀.₇₅Ge₀.₂₅": {"valence": 0.0, "conduction": 0.57}, "amorphous SiO₂": {"valence": -3.6, "conduction": 2.76}, "amorphous HfO₂": {"valence": -2.92, "conduction": 1.53}}, "G₀W₀ from HSE06, in the bulk crystal, on HSE06's scale, with no like correction to the defect's levels": {"known_error": "G₀W₀'s edges aren't shown to be better than the hybrids'. It has no vertex terms or vibrations, its gap of Si is 1.41 eV, or 26% over the 1.12 measured at room temperature, and a start from r²SCAN made seven crystals' gaps 6 to 15% narrower.", "Si₀.₇₅Ge₀.₂₅": {"valence": -0.55, "conduction": 0.63}}}, "binding_energy_eV": {"against a free NH₂ radical": {"with both in charge 0": {"HSE06": 3.88, "HISS": 3.95, "r²SCAN": 3.88}, "at the valence edge": {"HSE06": 3.88, "HISS": 3.95, "r²SCAN": 3.88}, "at mid-gap": {"HSE06": 3.88, "HISS": 3.95, "r²SCAN": 3.88}, "at the conduction edge": {"HSE06": 3.54, "HISS": 3.67, "r²SCAN": 3.65}}}, "reaction_energy_at_mid-gap_eV": {"exchanging atoms with N₂ molecules and H₂ molecules": {"HSE06": -2.4, "HISS": -2.6, "r²SCAN": -2.39}, "from NH₃, giving off 1/2 H₂": {"HSE06": -1.29, "HISS": -1.37, "r²SCAN": -1.4}}, "effect on the gap of Si₀.₇₅Ge₀.₂₅": {"bare, it has a deep level in the gap; with the passivant, it is neutral across the gap": ["HSE06", "HISS", "r²SCAN"]}, "lowest_held_charges_as_the_Fermi_level_rises_through_that_gap": {"bare": {"HSE06": ["0", "−1"], "HISS": ["0", "−1"], "TASK": ["0", "−1"], "r²SCAN": ["0", "−1"]}, "passivated": {"HSE06": ["0"], "HISS": ["0"], "r²SCAN": ["0"]}}, "charge_transition_levels_eV": {"bare": {"+1/0": {"HSE06": -0.08, "HISS": -0.05, "TASK": -0.45, "r²SCAN": -0.27}, "0/−1": {"HSE06": 0.57, "HISS": 0.9, "TASK": 0.31, "r²SCAN": 0.34}}, "passivated": "No deep level was found."}, "agreement_of_the_functionals": {"spread_of_the_binding_energy_at_mid-gap": "0.07 eV, or 2% of HSE06's binding energy", "all_give_the_reaction_with_the_elements_one_sign": true, "all_give_one_effect_on_the_gap": true}, "bare_at_mid-gap_in_HSE06": [{"charge": "0", "net_spin_moment_mu_B": 1, "atoms": [{"atom": "Si93", "bonds_angstrom": {"Si82": 2.346, "Ge87": 2.401, "Si92": 2.421}, "bond_angles_degrees": [106.7, 109.2, 112.4], "iao_charge": -0.02, "iao_charge_in_the_clean_stack": 0.09}], "largest_move_of_a_host_atom_angstrom": {"within 5 Å": 0.06, "beyond": 0.01}, "hirshfeld_spins": {"Si93": 0.59}, "hyperfine_couplings_MHz": [{"atom": "Si93", "isotope": "Si-29", "isotropic": -286.3, "principal_values": [-421.9, -219.5, -217.4]}, {"atom": "Si92", "isotope": "Si-29", "isotropic": -21.7, "principal_values": [-32.9, -17.0, -15.1]}, {"atom": "Ge79", "isotope": "Ge-73", "isotropic": -24.8, "principal_values": [-27.2, -24.0, -23.1]}, {"atom": "Ge74", "isotope": "Ge-73", "isotropic": -18.1, "principal_values": [-21.0, -16.9, -16.5]}], "localised_orbitals": [{"eV": -0.47, "spin": "up", "filling": 1.0, "share_on_the_near_atoms": 0.48, "largest_shares": {"Si93": 0.22, "Ge79": 0.04, "Si71": 0.04, "Ge87": 0.04}}, {"eV": 0.95, "spin": "down", "filling": 0.0, "share_on_the_near_atoms": 0.72, "largest_shares": {"Si93": 0.4, "Si92": 0.06}}], "included_correction_for_periodic_images_eV": 0.0}], "passivated_in_HSE06": [{"charge": "0", "net_spin_moment_mu_B": 0, "atoms": [{"atom": "N290", "bonds_angstrom": {"H291": 1.007, "H292": 1.007, "Si93": 1.712}, "bond_angles_degrees": [111.1, 120.3, 122.4], "iao_charge": -0.93}, {"atom": "H291", "bonds_angstrom": {"N290": 1.007}, "iao_charge": 0.32}, {"atom": "H292", "bonds_angstrom": {"N290": 1.007}, "iao_charge": 0.32}, {"atom": "Si93", "bonds_angstrom": {"N290": 1.712, "Si82": 2.386, "Ge87": 2.412, "Si92": 2.436}, "bond_angles_degrees": [104.4, 105.4, 106.3, 110.4, 111.1, 118.9], "iao_charge": 0.49, "iao_charge_in_the_clean_stack": 0.09}], "new_bonds_angstrom": {"Si93–N290": 1.71, "N290–H291": 1.01, "N290–H292": 1.01}, "largest_move_of_a_host_atom_angstrom": {"within 5 Å": 0.05, "beyond": 0.02}, "included_correction_for_periodic_images_eV": 0.0, "near_atoms_angstrom": {"N290": [0.05, -0.08, 0.18], "H292": [-0.72, 0.1, 0.8], "H291": [0.9, 0.34, 0.52], "Si93": [-0.23, -0.35, -1.49], "Si92": [-2.04, -1.98, -1.6], "Ge87": [1.75, -1.22, -2.57], "Si82": [-0.98, 1.47, -2.84], "O289": [2.2, 1.63, 2.17], "O103": [-2.81, -2.08, -0.11], "O201": [1.38, -0.65, 3.22], "O105": [2.87, 2.36, -0.27], "O120": [-2.61, 2.05, 1.82], "O214": [-3.31, -0.46, 1.89], "O220": [1.2, 3.69, 1.17], "Si251": [2.59, 2.87, 1.24], "O101": [-2.23, 3.44, -0.35], "Si138": [2.25, 0.71, 3.49], "Si275": [-4.01, -1.37, 0.74], "Si254": [-3.23, 0.91, 2.76], "O241": [-2.37, 0.73, 4.1], "Si84": [-1.05, -3.84, -2.74], "Ge79": [0.39, -2.55, -4.17], "Ge74": [-2.32, 0.26, -4.41]}}], "hydrogen's_vibrations_in_r²SCAN": {"charge": "0", "stretches_with_only_that_bond's_atoms_moving_per_cm": [{"bond": "N290–H292", "length_angstrom": 1.009, "with_H": {"harmonic": 3581, "anharmonic_fundamental": 3438}, "with_D": {"harmonic": 2617, "anharmonic_fundamental": 2540}}]}, "run_times": ["r²SCAN relaxation in our DFT code, 5 runs (288 to 289 atoms): 197 to 394 s each on 16 vCPUs (AMD EPYC).", "search of the defect's forms with the learned potential PET-MAD, 3 runs (288 to 291 atoms): 235 to 677 s each on 16 vCPUs (AMD EPYC, Intel Xeon).", "r²SCAN single point with a search for lower states in our DFT code, 4 runs (288 to 289 atoms): 213 to 533 s each on 32 vCPUs (AMD EPYC).", "r²SCAN rough single points on the proposed forms in our DFT code, 5 runs (288 to 291 atoms): 116 to 430 s each on 16 vCPUs (AMD EPYC, Intel Xeon, Intel Xeon 6975P-C, Intel Xeon Platinum 8488C).", "r²SCAN relaxation in our DFT code, 3 runs (288 atoms): 204 to 219 s each on 32 vCPUs (AMD EPYC).", "HSE06 relaxation in our DFT code (289 atoms): 642 s on 32 vCPUs (AMD EPYC).", "HSE06 single point with a search for lower states in our DFT code, 4 runs (288 to 289 atoms): 69 to 87 s each on one H200.", "HSE06 relaxation in our DFT code, 3 runs (288 atoms): 26 to 40 s each on one H200.", "HISS single point with a search for lower states in our DFT code, 3 runs (288 atoms): 90 to 106 s each on one H200.", "HISS single point with a search for lower states in our DFT code, 2 runs (289 to 291 atoms): 100 to 105 s each on one H100.", "TASK single point with a search for lower states in our DFT code, 4 runs (288 to 289 atoms): 205 to 463 s each on 32 vCPUs (AMD EPYC).", "r²SCAN relaxation in our DFT code, 5 runs (291 atoms): 20 to 45 s each on one H100.", "relaxations with a learned potential, and not DFT, 2 runs (291 atoms): 9 to 13 s each on one shared H100.", "r²SCAN single point with a search for lower states in our DFT code (291 atoms): 21 s on one H100.", "HSE06 relaxation in our DFT code (291 atoms): 35 s on one H100.", "HSE06 single point with a search for lower states in our DFT code (291 atoms): 79 s on one H100.", "r²SCAN displacements of hydrogen in our DFT code (291 atoms): 1,174 s on 16 vCPUs (Intel Xeon 6975P-C)."]}